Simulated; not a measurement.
{"formula": "MgPdGa5", "space_group": "P4/mmm", "property": "optical response and colour of a metal", "method": {"name": "r²SCAN", "program": "dft", "known_error": "In our tests on 21 metals, its reflectance near 633 nm missed the measured one by 4 percentage points in the median, but by 19 to 28 in copper, TiN and AuAl₂, and in an earlier test by 38 in VN."}, "notes": ["The spectrum is that of independent particles, without local fields or spin–orbit coupling. The free electrons' damping isn't calculated, but taken as 0.1 eV. The transitions between bands are smeared by 0.1 eV, and their lifetimes, which would smooth peaks and dips, are left out.", "A reflectance is a flat surface's at normal incidence, and the colour is that of its mirror reflection in daylight. They and ε are means over polarisations. The film is free-standing and has that mean ε, and the sunlight is AM1.5G. The sphere is far smaller than the wavelength, and a value for a range is a mean over photon energy. The dip is the lowest clear local minimum from 390 to 750 nm, and its place is only rough.", "The lowest plasmon is taken as the first energy at which ε₁ rises through zero with an ε₂ under 2, or under 5 if that zero is sharp. The strongest peak of energy loss can lie far higher. Over 8 eV ε₁ often grazes zero, so the plasmon can be many eV wide, and another zero could have counted. Its energy hasn't been tested against measurement."], "values": {"unscreened_plasma_energy_of_free_electrons_eV": 7.08, "polarisation_of_plasmon_and_onset": "none, as they are those of the mean ε", "lowest_plasmon_eV": 13.86, "interband_onset_eV": null, "reflectance_percent": {"450 nm": 76, "550 nm": 72, "633 nm": 77, "650 nm": 77}, "permittivity_at_633_nm": {"ε1": -24, "ε2": 25}, "dip_in_reflectance": {"wavelength_nm": 520, "reflectance_percent": 70}, "interband_ε2": {"0.5 eV": 86, "0.75 eV": 80, "1 eV": 60, "1.25 eV": 53, "1.5 eV": 45, "2 eV": 23, "3 eV": 12, "5 eV": 5.2}, "plasmonic_quality_−ε1/ε2_at_633_nm": 0.96, "colour_CIELAB": {"L*": 88, "a*": 5, "b*": -1, "C*": 5}, "sunlight_absorbed_by_an_opaque_piece_percent": 22, "daylight_through_a_10_nm_film_percent": 16, "width_of_hyperbolic_range_eV": 0.0, "absorption_of_a_small_sphere_in_water_um2_per_um3": {"400 to 700 nm": 8.7, "700 to 1350 nm": 2.1}, "mean_interband_ε2_from_800_to_2500_nm": 63}, "structure": {"cell": {"a": 4.425, "c": 6.274}, "sites": [["Mg", "1a", 0, 0, 0], ["Pd", "1b", 0, 0, 0.5], ["Ga", "1c", 0.5, 0.5, 0], ["Ga", "4i", 0, 0.5, 0.2826]], "relaxed_in": "r²SCAN", "starting_structure": "a calculated one from the Alexandria database"}, "ground_state": {"method": "r²SCAN", "program": "dft", "energy_above_hull_meV_per_atom": 69, "magnetic_order": "none"}, "notes_on_the_results": {"notes": ["With the transitions between bands, the lowest plasmon lies at 13.86 eV, where the mean ε₁ rises through zero and ε₂, with the free electrons' part, is 0.39.", "The mean ε₂ of the transitions between bands is already over 1 at 0.3 eV, the lowest energy that is looked at, so no onset is given. A clear window, in which it stays under 1 just above the plasmon, is looked for only where the plasmon lies under 5 eV.", "At 633 nm, depending on the polarisation, it reflects 76% across c and 80% along c, a contrast of 4 points.", "The absorption of a small sphere of it in water has no strong, clear peak between 0.5 and 5 eV, but rises to 81 μm² per μm³ by 5 eV. The sphere's plasmon needs ε₁ near −3.5 and a small ε₂."]}, "run_times": {"this_property": ["r²SCAN single point with independent-particle optics (7 atoms, 490 k-points, 245-point k-mesh for the optics, 90 bands, k·p interpolation between the k-points): 50 s on 4 vCPUs (AMD EPYC)."]}}